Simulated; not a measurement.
{"formula": "KCdF3", "space_group": "Pnma", "property": "Seebeck coefficient against doping and temperature", "of": {"carriers": "electrons"}, "method": {"name": "Boltzmann equation at a constant relaxation time, on r²SCAN's bands with spin–orbit coupling", "program": "The DFT code and BoltzTraP2 26.3.1", "known_error": "In our only tests with gaps over 1 eV in r²SCAN, on three oxides and TiCoSb, whose gaps reach 2.2 eV, it fell short of all 14 measured coefficients, typically by a third. Our checks add no k-points between the lines that a note describes, so a value can occasionally be off by several times what they show, above all where many bands cross near an edge, as in a supercell."}, "notes": ["Each mass is that of one parabolic band with as many electrons and the same conductivity or Seebeck coefficient.", "The values without an axis are for grains of all orientations side by side.", "While one sign of carrier conducts, the coefficient depends on how the relaxation time changes with energy, and not on its length. The second set of values has scattering in proportion to the density of states, which in doped crystals missed measurements by more, nearly always falling short, and sometimes had the wrong sign.", "The highest power factor is sought among the dopings of 10¹⁷ to 10²¹ per cm³ that give the coefficient the carriers' own sign, and leave the Fermi level within 0.5 eV of the gap.", "Doping only moves the Fermi level in the static crystal's bands, which is crude at 10²¹ per cm³. Phonon drag and polarons are left out, and whether the crystal can be so doped or so heated isn't calculated.", "The remaining notes are on the crystal's structure and ground state.", "The gap of a halide in r²SCAN is typically 25 to 35% too narrow, by our tests."], "structure": {"cell": {"a": 6.178, "b": 8.632, "c": 6.064}, "sites": [["K", "4c", 0.0436, 0.25, 0.4894], ["Cd", "4a", 0, 0, 0], ["F", "4c", 0.4753, 0.25, 0.5798], ["F", "8d", 0.2088, 0.5422, 0.707]], "relaxed_in": "r²SCAN", "starting_structure": "a measured one from the Crystallography Open Database"}, "values": {"net_doping_per_cm3": [1e+18, 1e+19, 1e+20, 1e+21], "seebeck_coefficient_microvolt_per_K": {"300 K": [-404, -213, -68, null], "600 K": [-493, -298, -123, null], "900 K": [-546, -350, -165, null]}, "seebeck_coefficient_with_scattering_by_density_of_states_microvolt_per_K": {"300 K": [-360, -173, -45, null], "600 K": [-448, -254, -89, null], "900 K": [-500, -304, -126, null]}, "seebeck_coefficient_by_axis_microvolt_per_K": {"a": {"300 K": [-404, -213, -68, null], "600 K": [-493, -298, -123, null], "900 K": [-546, -350, -165, null]}, "b": {"300 K": [null, null, null, null], "600 K": [null, null, -123, null], "900 K": [-546, -350, -165, null]}, "c": {"300 K": [-404, -213, -68, null], "600 K": [-493, -298, -124, null], "900 K": [-546, -350, -165, null]}}, "conductivity_over_relaxation_time_1e18_per_ohm_m_s": {"300 K": [0.056, 0.56, 5.5, null], "600 K": [0.055, 0.55, 5.4, null], "900 K": [0.054, 0.54, 5.3, null]}, "conductivity_over_relaxation_time_by_axis_1e18_per_ohm_m_s": {"a": {"300 K": [0.056, 0.56, 5.5, null], "600 K": [0.056, 0.55, 5.4, null], "900 K": [0.055, 0.55, 5.4, null]}, "b": {"300 K": [null, null, 5.5, null], "600 K": [null, null, 5.4, null], "900 K": [0.054, 0.54, 5.3, null]}, "c": {"300 K": [0.056, 0.56, 5.4, null], "600 K": [0.055, 0.55, 5.4, null], "900 K": [0.054, 0.54, 5.3, null]}}, "fermi_level_above_the_conduction_band_bottom_eV": {"300 K": [-0.06, 0.01, 0.15, null], "600 K": [-0.17, -0.04, 0.14, null], "900 K": [-0.3, -0.11, 0.11, null]}, "conductivity_mass_in_electron_masses": {"300 K": [0.5, 0.5, 0.52, null], "600 K": [0.51, 0.51, 0.52, null], "900 K": [0.52, 0.52, 0.53, null]}, "seebeck_mass_in_electron_masses": {"300 K": [0.5, 0.5, 0.5, null], "600 K": [0.5, 0.5, 0.5, null], "900 K": [0.5, 0.5, 0.51, null]}, "highest_power_factor_over_relaxation_time_1e10_W_per_m_K2_s": {"300 K": 3.0, "600 K": 8.3, "900 K": 15}, "doping_at_that_power_factor_per_cm3": {"300 K": 3e+19, "600 K": 9e+19, "900 K": 2e+20}, "seebeck_coefficient_at_that_power_factor_microvolt_per_K": {"300 K": -135, "600 K": -131, "900 K": -134}, "gap_of_these_bands_eV": 4.1}, "ground_state": {"method": "r²SCAN", "program": "dft", "energy_above_hull_meV_per_atom": 0, "magnetic_order": "none"}, "notes_on_the_results": {"notes": ["The bands have a gap of 4.10 eV, against a gap of 4.11 eV without spin–orbit coupling.", "Within 0.3 eV of their bottom, the conduction bands have minima at Γ (one valley).", "The sums count the calculated bands' states within 1.2 eV of the band edges, with BoltzTraP2's limit on the Fermi function's argument (fd._FD_XMAX) set to 60. For the second set, our script finds the mean squared velocity at each energy in bins of 0.005 meV, on up to eight randomly shifted k-meshes.", "BoltzTraP2 interpolated the bands from 628 k-points that symmetry leaves distinct, and misses further points near the edges by about 1 meV. The crystal's lattice planes lie up to 8.6 Å apart, so each k-point near a band edge was put on a line of 12 across the zone, at right angles to those planes. As a check, the sums were repeated with lines of half as many, and with a Fourier series that is smoother from one line to the next, each time with other random shifts. That changes the given tables of Seebeck coefficients and conductivities by 5% or less, with a coefficient's size taken as at least 86 μV/K and at most 500. Any that it changes by over 5%, or doesn't give, is null, as is an axis's coefficient wherever its conductivity is. So is any mass or power factor that rests on one, or itself changes by over 10%, or whose best doping isn't settled.", "A Seebeck coefficient is also null where the Fermi level would lie over 0.5 eV beyond the gap, which wasn't calculated."]}, "run_times": {"this_property": ["r²SCAN+SOC single point with band energies, 3 runs (20 atoms, 36 k-points): from 31 s (bands at 32 k-points) to 1.9 min (bands at 148 k-points) on 16 vCPUs (Intel Xeon), summing to 3.9 min.", "r²SCAN+SOC single point with band energies, 2 runs (20 atoms, 36 k-points, bands at 174 k-points): 3.3 to 4.1 min each on 16 vCPUs (Intel Xeon).", "BoltzTraP2, band interpolation and Boltzmann transport, 3 runs (20 atoms, 10 bands): from 15 s (486 irreducible k-points) to 17 s (628 irreducible k-points) on 4 vCPUs (AMD EPYC), summing to 48 s.", "BoltzTraP2, band interpolation and search for valleys (20 atoms, 10 bands, 286 irreducible k-points): 2 s on 4 vCPUs (Intel Xeon).", "Together these used 3.1 vCPU-hours."]}}